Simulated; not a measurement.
{"formula": "CoSi2", "space_group": "Fm-3m", "property": "sound speeds, the Debye temperature, and rough estimates of the thermal conductivity", "method": {"name": "Christoffel's equation for sound, starting from the crystal as relaxed in PBE+D3", "program": "dft", "run_in": "PBE+D3", "by_quantity": ["Debye temperature, longitudinal speed of sound, transverse speed of sound: PBE+D3, from the elastic constants"], "in_general": "The elastic constants, from strained cells in the ground state's own method, give the speeds and the Debye temperature. Cahill's model gives the conductivity of a glass, and Slack's formula a rough one for the crystal, with no scattering calculated and the anharmonicity guessed from Poisson's ratio. In our test on 51 measured crystals, with r²SCAN's elastic constants, Slack's was typically off by a factor of 2.6, either way. The ground state's own program gives the stresses. Our own scripts fit the elastic constants to them, and apply the published formulas."}, "structure": {"cell": {"a": 5.304}, "sites": [["Co", "4a", 0, 0, 0], ["Si", "8c", 0.25, 0.25, 0.25]], "relaxed_in": "PBE+D3", "starting_structure": "a measured one from the Crystallography Open Database"}, "values": {"longitudinal_sound_speed_of_a_polycrystal_in_km/s": 7.57, "shear_sound_speed_of_a_polycrystal_in_km/s": 3.78, "Debye_mean_of_the_sound_speeds_in_km/s": 4.22, "highest_sound_speed_in_any_direction_in_km/s": 7.93, "lowest_sound_speed_in_any_direction_in_km/s": 3.12, "acoustic_impedance_of_a_polycrystal_in_MRayl": 38.8, "Debye_temperature_from_the_elastic_constants_in_K": 542, "least_lattice_thermal_conductivity_at_300_K_by_Cahill's_model_in_W/(m_K)": 1.24, "lattice_thermal_conductivity_at_300_K_by_Slack's_formula_in_W/(m_K)": null}, "notes_on_the_results": {"notes": ["Sound, from the elastic constants by the DFT code's PBE+D3: in a polycrystal 7.57 km/s lengthwise and 3.78 in shear, from a bulk modulus of 196 GPa, a shear modulus of 73.3 GPa and a density of 5.12 g/cm³. Its acoustic impedance is 38.8 MRayl.", "The three waves' speeds in km/s are 7.16, 4.30 and 4.30 along a. Over all directions they range from 3.12 to 7.93.", "Debye temperature: 542 K, from a mean speed of 4.22 km/s, which is over the single crystal's directions and weights the slowest waves most.", "Cahill's model gives 1.24 W/(m K) at 300 K for the conductivity that its lattice would have as a glass, which is roughly the least that it could have.", "In PBE+D3 it is a metal, whose electrons carry and scatter heat, so Slack's estimate is left out."]}, "run_times": {"this_calculation": ["PBE+D3 relaxation in a fixed cell for the elastic constants, 2 runs (3 atoms, 20×20×20 k-mesh, 4 steps): 9 to 12 s each on 16 vCPUs (AMD EPYC)."]}}